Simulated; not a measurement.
{"formula": "RbNa5I6", "space_group": "C2/m", "property": "orbital make-up of the electronic states", "method": {"name": "r²SCAN+rVV10, with Löwdin's projections of the states", "program": "our DFT code", "known_error": "In our tests on 61 crystals, our DFT code and VASP agreed within 0.05 eV on a centre and 1 point on a share nine times in ten, but another choice of orbitals often changes a share by 10 to 60% of itself, and typically moves a centre by 0.1 eV, or by 0.3 for an early metal's d and 0.7 for a metal's p."}, "notes": ["Our DFT code projects the states on free atoms' orbitals, made orthogonal by Löwdin's method, and our own script averages over energy, so counts and shares are approximate.", "A shell's centre is the mean energy of the middle 80% of its filled states, over all its element's atoms, and its marks are the means around their 10% and 90% points. Its count includes its share of the bonds, so a formally empty shell has one too.", "Energies are from the valence-band top, and states are counted down to −17 eV. A shell may have gaps between its marks, so its centre is a mean and needn't be a level. Weight in a distant band can pull a mark far out, and the centre too.", "The shares of the highest filled and the lowest empty state are means over any states that are degenerate with them. Those within 0.3 eV can differ, since a flatter band nearby can outweigh that state.", "These states are calculated without spin–orbit coupling, which would split I 5p and Rb 4p.", "The remaining notes are on the crystal's structure and ground state.", "The gap of a halide in r²SCAN+rVV10 is typically 25 to 35% too narrow, by our tests.", "With spin–orbit coupling a gap in r²SCAN+rVV10 is usually too narrow, so it needn't be nearer the real one than the gap without."], "caution": "Some of these results are doubtful; see the notes after them.", "values": {"filled_shells": {"Rb 4p": {"electrons_per_atom": 6.0, "centre_eV": -9.41, "lower_mark_eV": -9.7, "upper_mark_eV": -9.4}, "I 5p": {"electrons_per_atom": 5.7, "centre_eV": -0.9, "lower_mark_eV": -1.8, "upper_mark_eV": -0.3}}, "shares_within_0.3_eV_of_the_valence_band_top_percent": {"I 5p": 99, "the rest": 1}, "shares_within_0.3_eV_of_the_conduction_band_bottom_percent": {"I 5p": 3, "the rest": 97}, "shares_of_the_highest_filled_state_percent": {"I 5p": 99, "the rest": 1}, "shares_of_the_lowest_empty_state_percent": {"the rest": 100}}, "structure": {"cell": {"a": 8.058, "b": 13.945, "c": 8.032, "beta": 109.63}, "sites": [["Rb", "2a", 0, 0, 0], ["Na", "2d", 0, 0.5, 0.5], ["Na", "4g", 0, 0.3316, 0], ["Na", "4h", 0, 0.1618, 0.5], ["I", "4i", 0.2659, 0, 0.7352], ["I", "8j", 0.2342, 0.3221, 0.7402]], "relaxed_in": "r²SCAN+rVV10", "starting_structure": "a calculated one from the Alexandria database"}, "ground_state": {"method": "r²SCAN+rVV10", "program": "our DFT code", "energy_above_hull_meV_per_atom": 20, "magnetic_order": "none"}, "notes_on_the_results": {"notes": ["The highest energy at which Rb 4p holds most of the states is −9.38 eV, and the next band begins 7.20 eV above that.", "The rest of the states lies in shells that aren't named, such as most elements' outer s, or in no orbital, as between the atoms. At the conduction-band bottom it is so large that the named shells are a poor description. Most metals' empty p shells aren't projected on, so their neighbours' counts and shares take in part of that weight."]}, "run_times": {"this_property": ["Our DFT code, r²SCAN+rVV10 single point with density of states (12 atoms, 4×4×4 k-mesh, 648-point k-mesh for the density of states): 75 s on 16 vCPUs (Intel Xeon)."]}}